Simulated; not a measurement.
{"formula": "SrI2", "space_group": "Pbca", "property": "orbital make-up of the electronic states", "method": {"name": "r²SCAN+rVV10, with Löwdin's projections of the states", "program": "our DFT code", "known_error": "In our tests on 61 crystals, our DFT code and VASP agreed within 0.05 eV on a centre and 1 point on a share nine times in ten, but another choice of orbitals often changes a share by 10 to 60% of itself, and typically moves a centre by 0.1 eV, or by 0.3 for an early metal's d and 0.7 for a metal's p."}, "notes": ["Our DFT code projects the states on free atoms' orbitals, made orthogonal by Löwdin's method, and our own script averages over energy, so counts and shares are approximate.", "A shell's centre is the mean energy of the middle 80% of its filled states, over all its element's atoms, and its marks are the means around their 10% and 90% points. Its count includes its share of the bonds, so a formally empty shell has one too.", "Energies are from the valence-band top, and states are counted down to −17 eV. A shell may have gaps between its marks, so its centre is a mean and needn't be a level. Weight in a distant band can pull a mark far out, and the centre too.", "The shares of the highest filled and the lowest empty state are means over any states that are degenerate with them. Those within 0.3 eV can differ, since a flatter band nearby can outweigh that state.", "The rest of the states lies in shells that aren't named, such as most elements' outer s, or in no orbital, as between the atoms. Most metals' empty p shells aren't projected on, so their neighbours' counts and shares take in part of that weight.", "The empty d shell of Sr is projected on for the shares, and not for the counts.", "The d shell of Sr is wide enough to take in part of the neighbours' states, so its weight in the filled states can be too high.", "These states are calculated without spin–orbit coupling, which would split I 5p.", "The remaining notes are on the crystal's structure and ground state.", "The gap of a halide in r²SCAN+rVV10 is typically 25 to 35% too narrow, by our tests.", "With spin–orbit coupling a gap in r²SCAN+rVV10 is usually too narrow, so it needn't be nearer the real one than the gap without."], "caution": "The crystal's structure or ground state is in some doubt; see the notes after the results.", "structure": {"cell": {"a": 7.89, "b": 15.143, "c": 8.273}, "sites": [["Sr", "8c", 0.222, 0.109, 0.0521], ["I", "8c", 0.0069, 0.0365, 0.7298], ["I", "8c", 0.168, 0.7008, 0.3962]], "relaxed_in": "r²SCAN+rVV10", "starting_structure": "a measured one from the Crystallography Open Database"}, "values": {"filled_shells": {"I 5p": {"electrons_per_atom": 5.7, "centre_eV": -1.2, "lower_mark_eV": -2.3, "upper_mark_eV": -0.2}}, "shares_within_0.3_eV_of_the_valence_band_top_percent": {"I 5p": 96, "Sr 4d": 3, "the rest": 1}, "shares_within_0.3_eV_of_the_conduction_band_bottom_percent": {"Sr 4d": 78, "I 5p": 4, "the rest": 18}, "shares_of_the_highest_filled_state_percent": {"I 5p": 97, "Sr 4d": 2, "the rest": 1}, "shares_of_the_lowest_empty_state_percent": {"Sr 4d": 80, "I 5p": 3, "the rest": 17}}, "ground_state": {"method": "r²SCAN+rVV10", "program": "our DFT code", "energy_above_hull_meV_per_atom": 0, "magnetic_order": "none"}, "notes_on_the_results": {"notes": ["The remaining notes are on the crystal's structure and ground state.", "The ground state's band edges weren't searched for again with spin–orbit coupling, so its gap with that may be too wide."]}, "run_times": {"this_property": ["Our DFT code, r²SCAN+rVV10 single point with density of states, 2 runs (24 atoms, 36 k-points, 196-point k-mesh for the density of states): 2.0 to 2.1 min each on 16 vCPUs (AMD EPYC).", "Of these, the runs added for the analysis of the shells (methods run: r²SCAN+rVV10) used 33 vCPU-minutes.", "Of these, the runs added for the analysis of the band edges (methods run: r²SCAN+rVV10) used 34 vCPU-minutes.", "A calculation may also rest on runs that weren't added for it."]}}